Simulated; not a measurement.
{"formula": "VMoO5", "space_group": "Cm", "property": "electric field gradients and quadrupole couplings", "method": {"name": "r²SCAN+U+rVV10 (U = 1 eV on V and 2.7 eV on Mo)", "program": "dft", "known_error": "In our tests on 74 crystals, none a known magnet or with a U, 83 quadrupole couplings lay typically 10% from the measured ones, but small ones can be far off, and in four salts with nearly degenerate d orbitals Fe's Mössbauer splittings were mostly 1.6 to 3 times too large."}, "notes": ["The gradients are for atoms at rest. Vzz is the tensor's principal value of largest size. A coupling is the size of eQVzz/h, for the isotope's tabulated quadrupole moment Q (Stone, IAEA, INDC(NDS)-0833, 2021). A site's number counts its element's sites in the structure's order.", "The gradients are those of the magnetic state, whose order, uneven filling of the orbitals or slight distortion can give a site a gradient or an asymmetry that the structure's symmetry forbids. Where it makes a site's atoms differ, the largest is given. An NQR line leaves out the hyperfine field of that order, which would split it.", "The remaining notes are on the crystal's structure and ground state.", "r²SCAN+U+rVV10 can choose the wrong magnetic order, or give one to a crystal that really has none.", "A U can give moments to a compound with one d electron that really has none, as it does the metal SrVO₃, and VO₂, whose ions really pair."], "caution": "Some of these results are doubtful; see the notes after them.", "structure": {"cell": {"a": 11.805, "b": 3.73, "c": 4.093, "beta": 89.12}, "sites": [["V", "2a", 0, 0, 0], ["Mo", "2a", 0.2999, 0, 0.7916], ["O", "2a", -0.0022, 0, 0.3886], ["O", "2a", 0.1445, 0, 0.897], ["O", "2a", 0.2958, 0, 0.3782], ["O", "2a", 0.4657, 0, 0.9024], ["O", "2a", 0.8312, 0, 0.8999]], "relaxed_in": "r²SCAN+U+rVV10 (U = 1 eV on V and 2.7 eV on Mo)", "starting_structure": "a calculated one from the Materials Project"}, "values": {"sites": {"V": {"Vzz_1e21_V_per_m2": -4.05, "asymmetry": 0.24, "Vzz_axis": "towards a neighbouring O", "isotope": "51V", "quadrupole_coupling_size_MHz": 5.09, "highest_NQR_line_MHz": 1.08}, "Mo": {"Vzz_1e21_V_per_m2": 15.4, "asymmetry": 0.35, "isotope": "95Mo", "quadrupole_coupling_size_MHz": 8.18, "highest_NQR_line_MHz": 2.4}, "O1": {"Vzz_1e21_V_per_m2": -1.17, "asymmetry": 0.82, "isotope": "17O", "quadrupole_coupling_size_MHz": 0.723, "highest_NQR_line_MHz": 0.197}, "O2": {"Vzz_1e21_V_per_m2": -6.96, "asymmetry": 0.15, "isotope": "17O", "quadrupole_coupling_size_MHz": 4.31, "highest_NQR_line_MHz": 1.29}, "O3": {"Vzz_1e21_V_per_m2": -1.27, "asymmetry": 0.3, "isotope": "17O", "quadrupole_coupling_size_MHz": 0.783, "highest_NQR_line_MHz": 0.231}, "O4": {"Vzz_1e21_V_per_m2": -5.6, "asymmetry": 0.52, "isotope": "17O", "quadrupole_coupling_size_MHz": 3.47, "highest_NQR_line_MHz": 0.994}, "O5": {"Vzz_1e21_V_per_m2": 5.3, "asymmetry": 0.86, "isotope": "17O", "quadrupole_coupling_size_MHz": 3.28, "highest_NQR_line_MHz": 0.887}}}, "ground_state": {"method": "r²SCAN+U+rVV10", "program": "dft", "energy_above_hull_meV_per_atom": 42, "magnetic_order": "ferromagnetic", "kind_of_order_is_decided_in_this_method": false}, "notes_on_the_results": {"notes": ["By Löwdin's projections, V's d orbitals hold 3.21 electrons, and dxy + dx²−y² − (dxz + dyz)/2 − dz² is −0.04, with z along the axis of Vzz. These counts move charge from anions to cations, so they compare only between sites with like neighbours, and to about 0.03 electron. A positive imbalance makes Vzz more positive, but uneven p orbitals, which aren't counted, often outweigh it.", "Where the asymmetry is near 1, Vzz's sign and axis say little.", "The remaining notes are on the crystal's structure and ground state.", "The crystal's strongest bonds, judged by their lengths, formed layers before its relaxation, and now form a three-dimensional network.", "The crystal lies 42 meV per atom above another structure of this formula, one from our own calculations in space group P4/n.", "Another structure of this formula, one from the Materials Project in space group P4/n, lies 21 meV per atom below the crystal.", "The magnetic order is undecided, since the lowest states are too close to rank with confidence.", "The gap depends on the order: in r²SCAN+U+rVV10 and on the same k-points, another state, with opposed spins and no net moment, has a gap that is 0.09 eV wider.", "The electrons with a U may settle in several states, and this is the lowest that a search found in this cell.", "The gap in r²SCAN+U+rVV10 may be too narrow, but a U on Mo or W can also open a gap in a crystal that is really a metal."]}, "run_times": {"this_property": ["r²SCAN+U+rVV10 single point with electric field gradients (7 atoms, 576 k-points, spin-polarised): 34 s on 16 vCPUs (AMD EPYC).", "r²SCAN+U+rVV10 single point (7 atoms, 576 k-points, spin-polarised): 36 s on 16 vCPUs (AMD EPYC).", "Together these used 19 vCPU-minutes."]}}